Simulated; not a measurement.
{"formula": "ScMgNb", "space_group": "P4/nmm", "property": "optical response and colour of a metal", "method": {"name": "r²SCAN", "program": "dft", "known_error": "In our tests on 21 metals, its reflectance near 633 nm missed the measured one by 4 percentage points in the median, but by 19 to 28 in copper, TiN and AuAl₂, and in an earlier test by 38 in VN."}, "notes": ["The spectrum is that of independent particles, without local fields or spin–orbit coupling. The free electrons' damping isn't calculated, but taken as 0.1 eV. The transitions between bands are smeared by 0.1 eV, and their lifetimes, which would smooth peaks and dips, are left out.", "A reflectance is a flat surface's at normal incidence, and the colour is that of its mirror reflection in daylight. They and ε are means over polarisations. The film is free-standing and has that mean ε, and the sunlight is AM1.5G. The sphere is far smaller than the wavelength, and a value for a range is a mean over photon energy. The dip is the lowest clear local minimum from 390 to 750 nm, and its place is only rough.", "The lowest plasmon is taken as the first energy at which ε₁ rises through zero with an ε₂ under 2, or under 5 if that zero is sharp. The strongest peak of energy loss can lie far higher. Over 8 eV ε₁ often grazes zero, so the plasmon can be many eV wide, and another zero could have counted. Its energy hasn't been tested against measurement."], "structure": {"origin_choice": 2, "cell": {"a": 3.427, "c": 11.072}, "sites": [["Sc", "2c", 0.25, 0.25, 0.2219], ["Mg", "2c", 0.25, 0.25, 0.5846], ["Nb", "2c", 0.25, 0.25, 0.9401]], "relaxed_in": "r²SCAN", "starting_structure": "a calculated one from the Alexandria database"}, "values": {"unscreened_plasma_energy_of_free_electrons_eV": 3.36, "least_unscreened_plasma_energy_over_polarisations_eV": 2.16, "polarisation_of_plasmon_and_onset": "across c", "lowest_plasmon_eV": 12.65, "interband_onset_eV": null, "reflectance_percent": {"450 nm": 55, "550 nm": 59, "633 nm": 64, "650 nm": 64}, "permittivity_at_633_nm": {"ε1": -9.3, "ε2": 25}, "dip_in_reflectance": {"wavelength_nm": 720, "reflectance_percent": 60}, "interband_ε2": {"0.5 eV": 84, "0.75 eV": 60, "1 eV": 48, "1.25 eV": 36, "1.5 eV": 29, "2 eV": 24, "3 eV": 15, "5 eV": 6.6}, "plasmonic_quality_−ε1/ε2_at_633_nm": 0.37, "colour_CIELAB": {"L*": 82, "a*": 3, "b*": 5, "C*": 6}, "sunlight_absorbed_by_an_opaque_piece_percent": 37, "daylight_through_a_10_nm_film_percent": 24, "width_of_hyperbolic_range_eV": 0.0, "absorption_of_a_small_sphere_in_water_um2_per_um3": {"400 to 700 nm": 15, "700 to 1350 nm": 4.4}, "mean_interband_ε2_from_800_to_2500_nm": 50}, "ground_state": {"method": "r²SCAN", "program": "dft", "energy_above_hull_meV_per_atom": 26, "magnetic_order": "none"}, "notes_on_the_results": {"notes": ["The free electrons' plasma energy is 3.36 eV (3.8 across c and 2.2 along c). The plasmon is given for light polarised across c, where the crystal conducts best. With the transitions between bands, the lowest plasmon lies at 12.65 eV, where that polarisation's ε₁ rises through zero and ε₂, with the free electrons' part, is 0.69.", "For light polarised across c, the ε₂ of the transitions between bands is already over 1 at 0.3 eV, the lowest energy that is looked at, so no onset is given. A clear window, in which it stays under 1 just above the plasmon, is looked for only where the plasmon lies under 5 eV.", "At 633 nm, depending on the polarisation, it reflects 67% across c and 59% along c, a contrast of 9 points by the unrounded values.", "The absorption of a small sphere of it in water has no strong, clear peak between 0.5 and 5 eV, but rises to 64 μm² per μm³ by 5 eV. The sphere's plasmon needs ε₁ near −3.5 and a small ε₂.", "From 2.22 eV to 2.93 eV, ε₁ is negative for one polarisation and positive for another, and that is the widest of several such stretches. But to count as hyperbolic it has to be larger in size than ε₂ in both, and no such range is 0.05 eV wide. Within that stretch it comes nearest at 2.32 eV, where ε is −9.2 + 15i across c and 3.0 + 15i along c."]}, "run_times": {"this_property": ["r²SCAN single point with independent-particle optics (6 atoms, 486 k-points, 93 bands, k·p interpolation between the k-points): 52 s on 4 vCPUs (AMD EPYC)."]}}